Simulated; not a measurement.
{"formula": "Ir2Al9", "space_group": "P2_1/c", "property": "surface energy and work function", "of": {"face": "(0 1 0)", "termination": "Al, with Al at 0.60 Å beneath it as cut"}, "method": {"name": "r²SCAN on a slab", "program": "dft", "known_error": "In our r²SCAN tests, work functions were 0.2 eV too low on average and up to 0.7 (37 faces of 16 crystals), and five elements' mean surface energies within 21% of measurement; compounds' are untested."}, "notes": ["The surface stress is rough: in our test on one face of a metal, it went from 0.8 to 1.9 N/m with the mesh and the thickness.", "The cut isn't flat, but goes round some atoms.", "The cut breaks 32.6 Al–Al (2.75 to 2.99 Å) and 10.9 Ir–Al (2.53 to 2.56 Å) bonds per nm², for the two new faces together.", "The slab is bare and stoichiometric. A learned potential (PET-OMat) chose its cut and starting positions, from which r²SCAN relaxed it. A reconstruction may have been missed, and no other thickness was tried.", "The values leave out spin–orbit coupling."], "structure": {"cell": {"a": 6.356, "b": 6.434, "c": 8.709, "beta": 95.09}, "sites": [["Ir", "4e", 0.2637, 0.1232, 0.8313], ["Al", "2a", 0, 0, 0], ["Al", "4e", 0.0983, 0.7138, 0.2257], ["Al", "4e", 0.2144, 0.1044, 0.5393], ["Al", "4e", 0.3878, 0.6933, 0.4983], ["Al", "4e", 0.4024, 0.0199, 0.2719]], "relaxed_in": "r²SCAN", "starting_structure": "a measured one from the Crystallography Open Database", "slab": {"atoms": 44, "thickness_A": 12.9, "surface_cell": {"a": 6.36, "b": 8.71, "gamma": 84.9}}}, "values": {"surface_energy_J_per_m2": 1.59, "work_function_eV": 4.39, "tensile_surface_stress_averaged_over_directions_N_per_m": 0.5, "outer_atoms_move_out_from_slab_middle_A": {"Al": -0.72}}, "ground_state": {"method": "r²SCAN", "program": "dft", "energy_above_hull_meV_per_atom": 0, "magnetic_order": "none"}, "run_times": {"this_property": ["The learned potential PET-OMat, first guess at the structure, which DFT may not use (22 atoms): 10 s on 4 vCPUs (Intel Xeon).", "The learned potential PET-OMat, screening and relaxations of candidate slabs, 4 runs: from 1.8 min (at most 112 atoms, 1 face) to 6.3 min (at most 112 atoms, 12 faces) on 16 vCPUs (AMD EPYC), summing to 15 min.", "r²SCAN relaxation in a fixed cell, 3 runs (cell with vacuum): from 3.9 min (44 atoms, 36 k-points, 5 steps) to 5.5 min (66 atoms, 16 k-points, 7 steps) on 16 vCPUs (AMD EPYC), summing to 14 min.", "r²SCAN single point, 6 runs: from 22 s (22 atoms, 648 k-points) to 76 s (66 atoms, 30 k-points, cell with vacuum) on 16 vCPUs (AMD EPYC), summing to 4.9 min.", "Together these used 9.0 vCPU-hours.", "These runs were for 3 cuts of its faces together."]}}